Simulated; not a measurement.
{"material": "amorphous SiO₂/largely crystalline HfO₂ with an oxide layer of 50% Nb and 50% P", "family": "dipole layers between amorphous silica and largely crystalline hafnia", "design": {"dopant": "P", "codopant": "Nb", "share": 50}, "added_cations_1e14_per_cm2": {"Nb": 3.63, "P": 3.63}, "method": "Learned potentials made this structure. NEP89 quenched the two films, and PET-MAD relaxed them, and then, with every mass set to 25 u, melted the middle of the stack at 5000 K, held it at 3200 K for 4.5 ps, cooled it to 1400 K in 9 ps and then to 100 K, and relaxed it. r²SCAN at 500 eV (PAW, Γ point, dipole correction) then relaxed it for up to 12 steps, towards 0.12 eV/Å. Atoms tagged 0 stayed where the potentials put them, and those tagged 2 moved as one body. The undoped stacks' and crystalline oxides' values were calculated beforehand in the DFT code, with the same PAW files. A threshold shift is the vacuum step of a blank, which is the same stack with a layer of HfO₂, less this stack's. In trials with P alone, no chain of bonds joined the silica to the hafnia in 3 of 16 cells. The shift of such a cell is that of two separate faces with the oxide between them, and not of a bonded gate stack.", "check_against_measurements": "This method missed its check: for six elements, differences between mean shifts were 0.32 V off, where 0.25 was allowed and predicting no change gives 0.44. That supports a large change's direction, and not its size. The other quantities are unchecked. No measured shift was compared for Nb. No measured shift was compared for P.", "limits": "There is no silicon channel, gate metal or fixed charge, and the layer was put at the interface by hand. The potentials have no explicit long-range electrostatics. PET-MAD's energies favour large dipoles more than r²SCAN's do, so it probably exaggerates differences between layers. The slab's free faces can set its gap. The melt's height is fixed by an assumed volume for each oxide, which the added thickness mostly repeats.", "note": "This is one small glass. Its step scatters from glass to glass by 0.6 to 1.2 V, depending on the layer, so only the mean of many is a prediction. A state's shares are as the DFT code divides it among the atoms, and another division would give other shares.", "zero_of_the_shifts": "The blank only adds HfO₂ to HfO₂, which should shift nothing, yet its vacuum step lies 0.26 ± 0.05 V from that of the stack with no layer, for an unknown cause. So the zero of these shifts is unsure by about that much, and those from the blank were mostly more negative than the measured ones.", "threshold_shift_of_all_cells_V": {"mean": -0.368, "standard_error": 0.099, "cells": 125, "mean_from_the_stack_with_no_layer": -0.098}, "r2SCAN": {"vacuum_step_hafnia_less_silica_eV": -1.722, "slab_gap_eV": 3.463, "highest_filled_state_shares": {"O": 0.94, "Si": 0.0, "Hf": 0.05, "P": 0.0, "Nb": 0.0}, "lowest_empty_state_shares": {"O": 0.34, "Si": 0.02, "Hf": 0.04, "P": 0.0, "Nb": 0.6}, "threshold_shift_V": -0.055, "largest_force_left_eV_per_angstrom": 0.088, "dopants": {"Nb": {"effective_coordination_number": 4.15, "oxygen_bond_angstrom": 1.873, "share_of_its_oxygens_on_Si": 0.44, "share_of_its_oxygens_on_Hf": 0.28}, "P": {"effective_coordination_number": 3.93, "oxygen_bond_angstrom": 1.534, "share_of_its_oxygens_on_Si": 0.12, "share_of_its_oxygens_on_Hf": 0.5}}, "Si_O_Si_bridges": 43, "oxygens_on_one_Si": 11, "O_O_bonds": 0}, "structure_from_the_learned_potentials": {"cell_angstrom": [10.5, 10.5, 31.0], "elements": "O O Si O Si Si Si O O O O Si O O O O O O O Si O Si O Si O Si Si O O Si O Si O O O O O Si O O Si O Si Si O O Si O O O O Si Si O O O Si O Si O O O O O O O O Si O Si Si O O O O O Hf O O Hf Hf Hf O O Hf O O O O O Hf O O Hf Hf Hf Hf O O O O O Hf O Hf O O O Hf O O O O O O O Hf Hf Hf Hf Hf O Hf Hf O O O O O O Hf O O Hf O O O Hf O O Hf O O O P O O O O P O O O O Nb O Nb O O O O P O O Nb Nb O O O O O P", "tags": "1010111001001001011010101001001001000011101110100000010011100111011000101121211111112112222112121211112112212112222211111121211111112111122111111111111111111111111111111111", "positions_angstrom": [[3.671, 1.515, 10.373], [4.858, 1.587, 7.939], [5.019, 6.915, 9.819], [4.294, 5.002, 7.017], [10.476, 2.464, 12.024], [2.902, 1.351, 11.785], [6.299, 6.38, 16.319], [9.667, 4.363, 6.422], [8.791, 8.791, 8.565], [3.077, 10.243, 12.023], [9.619, 6.216, 8.085], [8.195, 3.984, 7.042], [4.268, 6.018, 10.958], [8.882, 0.385, 5.47], [7.023, 5.058, 6.686], [9.96, 3.333, 10.739], [2.601, 3.229, 6.206], [3.532, 2.018, 13.161], [7.541, 2.39, 10.773], [2.325, 1.642, 6.306], [9.576, 4.274, 18.708], [7.65, 1.052, 6.316], [2.363, 7.504, 12.009], [9.894, 7.629, 8.821], [5.731, 8.601, 13.075], [5.708, 5.776, 7.274], [1.197, 8.036, 6.546], [9.906, 5.958, 12.61], [0.794, 8.129, 8.143], [0.125, 5.529, 6.991], [5.849, 8.134, 10.51], [8.999, 10.402, 8.571], [2.305, 1.253, 7.91], [5.347, 7.537, 15.688], [0.942, 1.291, 5.564], [7.701, 0.554, 7.868], [5.988, 5.991, 8.862], [3.509, 1.893, 8.816], [7.219, 10.233, 11.627], [7.918, 7.604, 11.998], [3.149, 6.044, 12.117], [0.524, 9.231, 5.693], [6.71, 8.671, 11.796], [5.343, 8.853, 14.643], [0.215, 3.501, 13.256], [8.339, 3.732, 8.639], [0.65, 5.042, 13.044], [3.242, 3.494, 8.826], [4.696, 9.592, 7.382], [5.389, 7.23, 6.612], [7.774, 2.646, 6.263], [4.857, 0.524, 6.681], [4.173, 8.086, 7.29], [8.132, 5.185, 10.822], [3.883, 7.493, 8.784], [3.593, 0.827, 5.697], [8.44, 3.679, 10.249], [0.902, 8.456, 14.458], [8.934, 6.473, 11.434], [1.544, 5.079, 7.651], [6.196, 0.616, 5.783], [9.325, 1.374, 12.398], [1.379, 1.796, 11.584], [9.914, 7.258, 10.389], [0.556, 6.672, 5.925], [9.177, 0.428, 10.06], [1.904, 5.009, 11.977], [10.387, 0.167, 6.05], [2.803, 8.039, 6.429], [2.924, 4.26, 7.421], [8.222, 0.971, 11.263], [10.269, 0.291, 7.661], [5.016, 2.664, 22.326], [8.494, 0.924, 22.736], [6.081, 4.421, 23.706], [3.62, 8.45, 14.339], [1.806, 6.167, 24.683], [5.083, 6.191, 22.072], [1.315, 0.168, 13.823], [1.876, 6.007, 20.819], [0.919, 4.523, 17.747], [6.0, 9.759, 19.477], [4.43, 9.102, 18.539], [8.404, 7.927, 22.655], [9.492, 0.918, 24.46], [10.183, 6.58, 20.801], [0.704, 4.525, 21.584], [6.08, 0.92, 23.713], [8.278, 2.668, 24.807], [3.136, 7.919, 24.644], [6.969, 6.173, 23.088], [6.87, 9.369, 15.171], [3.881, 6.576, 19.603], [1.807, 9.664, 24.686], [4.067, 7.939, 22.845], [6.97, 2.669, 23.088], [1.496, 2.704, 21.026], [8.276, 6.162, 24.803], [7.562, 5.886, 21.02], [8.282, 1.19, 16.247], [7.288, 9.768, 17.986], [2.606, 9.598, 22.819], [9.493, 4.419, 24.448], [2.932, 0.98, 20.98], [1.224, 1.172, 17.739], [3.132, 0.916, 24.634], [0.055, 2.66, 23.744], [7.334, 2.431, 21.044], [6.97, 9.67, 23.091], [8.494, 4.341, 22.705], [2.663, 6.282, 22.82], [8.275, 9.664, 24.814], [0.054, 6.166, 23.747], [0.054, 9.664, 23.756], [6.079, 7.92, 23.715], [0.767, 4.414, 25.52], [4.046, 4.38, 22.781], [4.023, 0.932, 22.74], [5.724, 6.009, 19.781], [9.329, 4.693, 20.778], [8.882, 2.674, 17.495], [9.868, 1.095, 18.623], [9.492, 7.919, 24.456], [8.656, 7.901, 20.53], [3.134, 4.42, 24.632], [1.549, 6.076, 18.84], [10.054, 9.396, 20.477], [5.041, 9.638, 22.083], [0.523, 0.912, 21.627], [2.642, 4.719, 16.428], [2.84, 8.005, 18.57], [7.558, 9.933, 20.975], [0.766, 0.919, 25.53], [9.202, 0.836, 20.722], [8.693, 7.021, 18.605], [7.893, 6.73, 16.213], [2.338, 8.045, 20.758], [1.806, 2.665, 24.681], [0.765, 7.913, 25.528], [2.868, 1.598, 16.316], [1.61, 9.914, 20.874], [3.075, 4.343, 20.996], [3.749, 5.85, 13.623], [2.576, 2.67, 22.861], [6.674, 3.753, 15.122], [7.122, 3.467, 13.764], [0.756, 10.348, 16.244], [1.664, 2.856, 18.956], [5.439, 1.271, 19.864], [0.407, 9.904, 14.832], [7.281, 2.291, 18.65], [10.22, 6.014, 16.792], [9.425, 9.979, 14.598], [5.951, 6.028, 17.822], [4.062, 1.637, 14.98], [9.522, 8.452, 16.794], [2.794, 6.143, 15.326], [9.871, 2.741, 20.729], [4.751, 10.446, 14.92], [0.276, 2.805, 16.748], [6.507, 7.879, 20.037], [6.345, 2.502, 19.831], [7.695, 3.778, 16.266], [5.464, 2.769, 15.554], [2.348, 8.963, 13.17], [8.184, 9.898, 16.294], [5.705, 3.88, 19.801], [2.62, 7.457, 16.633], [1.838, 9.947, 18.828], [5.949, 5.155, 15.291], [1.206, 5.746, 14.412], [9.137, 7.008, 17.151]]}, "structure_after_r2SCAN": {"cell_angstrom": [10.5, 10.5, 31.0], "elements": "O O Si O Si Si Si O O O O Si O O O O O O O Si O Si O Si O Si Si O O Si O Si O O O O O Si O O Si O Si Si O O Si O O O O Si Si O O O Si O Si O O O O O O O O Si O Si Si O O O O O Hf O O Hf Hf Hf O O Hf O O O O O Hf O O Hf Hf Hf Hf O O O O O Hf O Hf O O O Hf O O O O O O O Hf Hf Hf Hf Hf O Hf Hf O O O O O O Hf O O Hf O O O Hf O O Hf O O O P O O O O P O O O O Nb O Nb O O O O P O O Nb Nb O O O O O P", "tags": "1010111001001001011010101001001001000011101110100000010011100111011000101121211111112112222112121211112112212112222211111121211111112111122111111111111111111111111111111111", "positions_angstrom": [[3.658, 1.478, 10.366], [4.858, 1.587, 7.939], [5.013, 6.897, 9.806], [4.294, 5.002, 7.017], [10.457, 2.415, 12.007], [2.863, 1.278, 11.759], [6.28, 6.121, 16.092], [9.667, 4.363, 6.422], [8.791, 8.791, 8.565], [3.008, 10.169, 12.001], [9.619, 6.216, 8.085], [8.195, 3.984, 7.042], [4.251, 5.924, 10.855], [8.882, 0.385, 5.47], [7.023, 5.058, 6.686], [9.943, 3.298, 10.733], [2.601, 3.229, 6.206], [3.498, 1.936, 13.136], [7.524, 2.362, 10.737], [2.325, 1.642, 6.306], [9.636, 4.058, 18.488], [7.65, 1.052, 6.316], [2.343, 7.416, 11.877], [9.894, 7.629, 8.821], [5.797, 8.528, 13.1], [5.708, 5.776, 7.274], [1.197, 8.036, 6.546], [9.924, 5.912, 12.595], [0.794, 8.129, 8.143], [0.125, 5.529, 6.991], [5.825, 8.1, 10.534], [8.999, 10.402, 8.571], [2.305, 1.253, 7.91], [5.18, 7.191, 15.487], [0.942, 1.291, 5.564], [7.701, 0.554, 7.868], [5.988, 5.991, 8.862], [3.509, 1.893, 8.816], [7.199, 10.199, 11.609], [7.942, 7.579, 11.973], [3.125, 5.955, 11.995], [0.524, 9.231, 5.693], [6.724, 8.633, 11.793], [5.247, 8.681, 14.612], [0.221, 3.446, 13.239], [8.339, 3.732, 8.639], [0.67, 4.98, 12.993], [3.242, 3.494, 8.826], [4.696, 9.592, 7.382], [5.389, 7.23, 6.612], [7.774, 2.646, 6.263], [4.857, 0.524, 6.681], [4.173, 8.086, 7.29], [8.135, 5.162, 10.82], [3.883, 7.493, 8.784], [3.593, 0.827, 5.697], [8.426, 3.655, 10.244], [0.823, 8.292, 14.352], [8.952, 6.444, 11.422], [1.544, 5.079, 7.651], [6.196, 0.616, 5.783], [9.289, 1.352, 12.395], [1.352, 1.75, 11.539], [9.931, 7.24, 10.384], [0.556, 6.672, 5.925], [9.171, 0.41, 10.066], [1.874, 4.925, 11.872], [10.387, 0.167, 6.05], [2.803, 8.039, 6.429], [2.924, 4.26, 7.421], [8.192, 0.949, 11.257], [10.269, 0.291, 7.661], [5.07, 2.43, 22.099], [8.542, 0.744, 22.508], [6.135, 4.194, 23.468], [3.551, 8.372, 14.233], [1.86, 5.94, 24.445], [5.125, 5.965, 21.856], [1.003, -0.032, 13.556], [1.88, 5.798, 20.609], [0.965, 4.326, 17.505], [5.936, 9.558, 19.458], [4.478, 8.892, 18.354], [8.458, 7.693, 22.424], [9.545, 0.692, 24.223], [10.208, 6.373, 20.57], [0.715, 4.313, 21.369], [6.133, 0.694, 23.475], [8.331, 2.441, 24.569], [3.19, 7.692, 24.406], [7.023, 5.946, 22.85], [6.667, 9.076, 15.438], [3.906, 6.395, 19.432], [1.86, 9.438, 24.448], [4.115, 7.704, 22.613], [7.024, 2.443, 22.85], [1.529, 2.507, 20.798], [8.329, 5.936, 24.565], [7.594, 5.654, 20.81], [8.207, 0.962, 16.105], [7.378, 9.664, 18.081], [2.677, 9.372, 22.591], [9.547, 4.192, 24.21], [2.982, 0.75, 20.747], [1.201, 0.966, 17.518], [3.186, 0.69, 24.396], [0.108, 2.434, 23.506], [7.387, 2.22, 20.771], [7.023, 9.444, 22.853], [8.541, 4.105, 22.475], [2.716, 6.072, 22.588], [8.329, 9.438, 24.576], [0.108, 5.939, 23.509], [0.107, 9.438, 23.518], [6.133, 7.694, 23.477], [0.82, 4.187, 25.283], [4.098, 4.151, 22.536], [4.058, 0.721, 22.506], [5.745, 5.819, 19.559], [9.355, 4.472, 20.53], [8.893, 2.511, 17.238], [9.819, 0.927, 18.393], [9.545, 7.692, 24.218], [8.686, 7.695, 20.298], [3.188, 4.194, 24.395], [1.587, 5.844, 18.633], [10.08, 9.19, 20.241], [5.095, 9.412, 21.749], [0.554, 0.704, 21.402], [2.766, 4.573, 16.276], [2.861, 7.827, 18.4], [7.608, 9.707, 20.835], [0.82, 0.692, 25.292], [9.239, 0.631, 20.487], [8.616, 6.693, 18.424], [7.855, 6.559, 16.012], [2.314, 7.834, 20.542], [1.859, 2.439, 24.443], [0.819, 7.686, 25.29], [2.85, 1.39, 16.185], [1.632, 9.71, 20.664], [3.078, 4.119, 20.78], [3.79, 5.767, 13.458], [2.635, 2.432, 22.629], [6.672, 3.488, 14.887], [6.888, 3.05, 13.51], [0.547, 10.248, 16.01], [1.668, 2.639, 18.732], [5.505, 1.122, 19.579], [0.186, 9.7, 14.629], [7.213, 2.414, 18.348], [10.179, 5.791, 16.592], [9.194, 9.633, 14.468], [5.944, 5.73, 17.59], [4.102, 1.52, 14.906], [9.497, 8.233, 16.745], [2.935, 6.029, 15.209], [9.918, 2.526, 20.508], [4.751, 10.329, 14.806], [0.293, 2.624, 16.515], [6.537, 7.663, 19.878], [6.357, 2.386, 19.598], [7.86, 3.579, 15.85], [5.51, 2.607, 15.583], [2.234, 8.842, 13.062], [8.124, 9.685, 16.328], [5.659, 3.726, 19.757], [2.585, 7.336, 16.486], [1.842, 9.763, 18.614], [6.02, 4.925, 15.013], [1.309, 5.656, 14.331], [9.093, 6.768, 16.98]]}, "run_times": ["melt and quench of 2 cells with the learned potential PET-MAD, 64 runs (172 atoms): 2,159 to 6,848 s each on 4 vCPUs (AMD EPYC, Intel Xeon).", "r²SCAN relaxation, 127 runs (172 atoms): 137 to 785 s each on 16 vCPUs (AMD EPYC, Intel Xeon).", "HSE06 single point, 4 runs (172 atoms): 536 to 922 s each on 16 vCPUs (AMD EPYC, Intel Xeon)."]}